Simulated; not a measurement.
{"formula": "Mg3NiO4", "space_group": "Cmmm", "property": "lattice thermal conductivity", "of": {"temperature_K": 300}, "method": {"name": "the phonons' Boltzmann equation with three-phonon, four-phonon and isotope scattering but none by spins, and wave-like tunnelling between branches, on forces from r²SCAN+U", "program": "The DFT code, phono3py 4.13 and FourPhonon 1.3, with our own scripts for the force constants", "known_error": "In our test of r²SCAN near 300 K on 44 crystals that are bonded in three dimensions, it lay typically 13% above single crystals' measured values and 50% above polycrystals', and one in ten was off by a factor of 2. None of those was a metal or a magnet, or held hydrogen."}, "notes": ["The crystal is taken as perfectly ordered, and any mixing of its elements on one kind of site, as in a solid solution, would usually lower the conductivity, and greatly if their masses differ widely.", "The conductivity is a mean over directions, for the perfect lattice as it is at 0 K, whether or not that survives to this temperature.", "The force constants were fitted to the forces in 68 randomly displaced supercells, with Born charges found by perturbation theory with PBEsol+U, on the crystal as relaxed in that, with a U of 6.2 eV on Ni.", "The forces are those of the antiferromagnetic state that was calculated, at 0 K. Heat that the spins carry is left out, and so is their scattering of phonons. That scattering would lower the lattice's part, above all where the spins are disordered. In our test at 300 K, MnF₂, MnO and MnTe, and NiO and Fe₂O₃ with a U, came out at 0.7 to 1.4 times their measured conductivities, but Cr₂O₃ at 3.4 times.", "The strongest bonds set the cubic forces' share, which says little of a loosely held atom.", "The carriers' medians are weighted by the heat that each mode carries, and that of the free path needn't be the product of the other two. These medians follow whichever modes still carry the heat, so more scattering can raise them.", "Branches are counted from the lowest at each wavevector.", "The phonons' mesh has 1,530 wavevectors, and a listed mode's share of the heat is that of all its equivalent wavevectors together. The modes nearest Γ also stand for the longer waves that the mesh misses, so their shares, and those of the lowest frequencies, depend on the mesh.", "Tunnelling between branches is in the conductivity, and is left out of the shares of the heat and of the medians.", "The grains' walls are taken to scatter every phonon. The values by axis within one grain have the bulk crystal's tunnelling.", "An element's sites are numbered in the order in which the structure lists them.", "The heat capacity and the diffusivity too are the vibrations' alone.", "Wavevectors q are in the reciprocal axes of the conventional cell.", "The remaining notes are on the crystal's structure and ground state.", "In our tests on oxides of divalent Mn or Ni, the gap in r²SCAN with a U was mostly too narrow, by up to 1.8 eV.", "r²SCAN+U can choose the wrong magnetic order, or give one to a crystal that really has none."], "structure": {"cell": {"a": 5.927, "b": 8.39, "c": 2.973}, "sites": [["Mg", "2a", 0, 0, 0], ["Mg", "4f", 0.25, 0.25, 0.5], ["Ni", "2b", 0.5, 0, 0], ["O", "4h", 0.2478, 0, 0.5], ["O", "4i", 0, 0.2484, 0]], "relaxed_in": "r²SCAN+U (U = 2.4 eV on Ni)", "starting_structure": "a calculated one from the Open Quantum Materials Database"}, "values": {"conductivity_W_per_m_K": 33, "conductivity_by_axis_W_per_m_K": {"a": 33, "b": 29, "c": 37}, "isotopically_pure_conductivity_W_per_m_K": 35, "conductivity_in_100_nm_grains_W_per_m_K": 16, "conductivity_by_axis_within_one_100_nm_grain_W_per_m_K": {"a": 15, "b": 13, "c": 18}, "frequency_below_which_heat_is_carried_in_100_nm_grains_cm-1": {"50%": 213, "90%": 414}, "percent_of_heat_by_the_lowest_three_branches_in_100_nm_grains": 50, "lattice_thermal_diffusivity_mm2_per_s": 9.7, "isochoric_heat_capacity_MJ_per_m3_K": 3.37, "heat_carriers": {"median_free_path_nm": 110, "median_speed_km_per_s": 5.2, "median_lifetime_ps": 21, "percent_of_heat_capacity_that_carries_half_the_heat": 0.42}, "frequency_below_which_heat_is_carried_cm-1": {"50%": 98, "90%": 346}, "percent_of_heat_by_frequency_cm-1": {"0 to 50": 20, "50 to 100": 30, "100 to 150": 17, "150 to 200": 7, "200 to 250": 3, "250 to 300": 6, "300 to 350": 7, "350 to 400": 4, "400 to 450": 3, "over 450": 3}, "percent_of_heat_by_branch": {"1": 17, "2": 45, "3": 14, "4": 2, "5": 2, "6": 2, "7 to 24": 19}, "modes_that_carry_the_most_heat": [{"branch": 2, "at": "q = (0, 0, 1/17)", "equivalent_wavevectors": 2, "frequency_cm-1": 37, "speed_km_per_s": 5.5, "lifetime_ps": 490, "percent_of_heat": 5.9}, {"branch": 2, "at": "q = (1/9, 0, 0)", "equivalent_wavevectors": 2, "frequency_cm-1": 35, "speed_km_per_s": 5.6, "lifetime_ps": 500, "percent_of_heat": 5.7}, {"branch": 2, "at": "q = (0, 1/5, 0)", "equivalent_wavevectors": 2, "frequency_cm-1": 44, "speed_km_per_s": 5.5, "lifetime_ps": 300, "percent_of_heat": 4.5}, {"branch": 1, "at": "q = (1/9, 0, 1/17)", "equivalent_wavevectors": 4, "frequency_cm-1": 50, "speed_km_per_s": 5.4, "lifetime_ps": 200, "percent_of_heat": 4.1}, {"branch": 2, "at": "q = (1/9, 0, 1/17)", "equivalent_wavevectors": 4, "frequency_cm-1": 50, "speed_km_per_s": 5.4, "lifetime_ps": 200, "percent_of_heat": 4.1}, {"branch": 2, "at": "q = (1/9, 1/5, 1/17)", "equivalent_wavevectors": 8, "frequency_cm-1": 67, "speed_km_per_s": 5.5, "lifetime_ps": 100, "percent_of_heat": 4.0}, {"branch": 1, "at": "q = (0, 1/5, 0)", "equivalent_wavevectors": 2, "frequency_cm-1": 44, "speed_km_per_s": 5.5, "lifetime_ps": 260, "percent_of_heat": 3.9}, {"branch": 3, "at": "q = (0, 0, 1/17)", "equivalent_wavevectors": 2, "frequency_cm-1": 59, "speed_km_per_s": 8.7, "lifetime_ps": 51, "percent_of_heat": 1.5}], "heat_capacity_weighted_anharmonic_linewidth_percent_of_frequency": 0.9, "cubic_forces_at_classical_thermal_displacements_percent_of_harmonic": 14, "four_phonon_percent_of_heat_carrying_phonons_scattering": 7, "tunnelling_percent_of_conductivity": 2}, "ground_state": {"method": "r²SCAN+U", "program": "dft", "energy_above_hull_meV_per_atom": 8, "magnetic_order": "antiferromagnetic"}, "notes_on_the_results": {"notes": ["The conductivity would be 8% higher without four-phonon scattering, and unchanged in the relaxation-time approximation.", "Our own correction for the longest sound waves, which phono3py's mesh samples poorly, gives 15% of the conductivity.", "Tunnelling isn't calculated again for the mean values without four-phonon scattering, with one isotope of each element and in grains, but is held at 0.62 W/(m K).", "By the fitted force constants, the lowest optical mode at Γ is 218 cm⁻¹, moving the atoms mostly along c, with 64% of its kinetic energy on Ni and 28% on Mg (20% on Mg2); and the lowest mode of the waves that double the cell, at q = (1/2, 1/2, 0), is 151 cm⁻¹, moving the atoms mostly along c, with 74% of its kinetic energy on Ni, 15% on O and 11% on Mg (11% on Mg2).", "A separate calculation of its harmonic spectrum, by frozen waves, found no imaginary mode at its own wavevectors.", "The remaining notes are on the crystal's structure and ground state.", "The crystal lies 8 meV per atom above another structure of this formula, one from the Materials Project in space group Pm-3m."]}, "run_times": {"this_property": ["Drawing of randomly displaced supercells: 2 s on 4 vCPUs (AMD EPYC).", "r²SCAN+U single point, 72 runs (spin-polarised): from 11 s (64 atoms, 4 k-points) to 48 s (80 atoms, 12 k-points) on 16 vCPUs (AMD EPYC), summing to 27 min.", "PBEsol+U single point, 2 runs (16 atoms, spin-polarised): 10 s (60 k-points) and 21 s (270 k-points) on 4 vCPUs (AMD EPYC).", "PBEsol+U relaxation (16 atoms, 60 k-points, spin-polarised, 5 steps): 14 s on 4 vCPUs (AMD EPYC).", "PBEsol+U single point with band energies (16 atoms, 270 k-points, bands at 96 k-points, spin-polarised): 13 s on 16 vCPUs (AMD EPYC).", "PBEsol+U single point with band energies (16 atoms, 270 k-points, bands at 16 k-points, spin-polarised): 17 s on 4 vCPUs (AMD EPYC).", "PBEsol+U DFPT permittivity and Born charges with their ground state (16 atoms, 60 k-points, 240-point k-mesh for the field's response in a reduced basis, spin-polarised): 1.9 min on 16 vCPUs (AMD EPYC).", "phono3py and FourPhonon, phonon Boltzmann transport with three-phonon scattering and randomly sampled four-phonon processes, after a fit of force constants to given forces (8 atoms, 1,530 three-phonon q-points): 4.5 min on 16 vCPUs (AMD EPYC).", "Together these used 9.0 vCPU-hours."]}}